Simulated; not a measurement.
{"material": "amorphous HfAl₂O₅", "defect": "Mo in place of Al", "method": "These results are calculated by density functional theory, in the hybrid HSE06 unless a key names another functional. The film is modelled by 6 periodic cells, with no surface, which were chosen from 8 for a low energy and a wide gap. First the learned potential PET-MAD-S 1.6 quenched them from the melt at about 70 K/ps, with springs to keep hot anions from pairing. r²SCAN then aged each by keeping whichever of over 100 local disturbances lowered it, and r²SCAN+rVV10 relaxed it to zero stress. Plain r²SCAN then relaxed its atoms once more. Each site is a random Al atom of a cell. The film only relaxes about the defect, and isn't melted or annealed with it, so an impurity that was there during growth may be bonded otherwise. Our plane-wave PAW DFT code relaxed each charge at fixed volume and spin, first in r²SCAN (500 eV) from distorted starts and from the neighbouring charges' structures, and then in HSE06 (450 eV) from the best of those, at the k-point (¼, ¼, ¼), with Γ too for the band edges. Spin–orbit coupling and zero-point motion are left out. Charged cells have Kumagai and Oba's correction, and vertical levels that of Gake et al., both in our own code, with the film's dielectric constants from perturbation theory in r²SCAN, at Γ in one to three of its cells.", "known_error": "In our tests, mostly on vacancies, H and main-group guests in oxides and nitrides, a site's thermodynamic level in HSE06 moved by 0.05 eV in VASP at the same structures (root mean square), by 0.2 in a cell four times as large, and by 0.2 with 60% more starts, which moved a mean of six sites by 0.1. Most hardly moved, and a few by 1 eV or more. Those starts moved HSE06's vertical levels by 0.4 eV, and formation energies in both HSE06 and r²SCAN by 0.2, apart from two sites in Si₃N₄. Where we compared them, HSE06's gaps of such cells lay from about 1.5 eV under measured ones (SiO₂ and AlN) to about 1 over (Nb₂O₅), so whether a level near an edge is in a real film's gap isn't settled.", "check_against_measurements": "In HSE06, eleven vertical levels in amorphous oxides were 0.9 eV from measured absorption, photoemission and detrapping energies (root mean square), which misses our bar of 0.6, though an absorption also has the attraction that these leave out. The error in a change was 1.2 eV, against 2.1 for predicting none. HSE06's thermodynamic levels in two silicate glasses failed against redox potentials in melts: under 80% of pairs were in order, and changes were worse than predicting none. A melt compensates each charge and these cells don't, and the errors follow the defect's charge, by about 1 eV for each unit.", "definitions": "A level is the Fermi level at which two relaxed charges are equal in energy, whatever barrier lies between them. A vertical level keeps the atoms of its first charge, and has no attraction between electron and hole. Each method's edges are its own highest filled and lowest empty levels of the same cell with nothing added. They can be tail states, and they and the film's own traps can lie on the miscoordinated atoms that a fast quench leaves. U is the level at which a charge gains an electron less that at which it loses one. It is given only at sites where every carrier is on or beside the defect, and the spin on the Mo changes in both steps with no bond between anions made or broken, so its mean needn't be the difference of the mean levels. A carrier counts as spread if under about half of it lies in a sphere of 15 atoms' volume. So small a cell can't hold a shallow, hydrogen-like state. A state with no unpaired electron is spin-restricted. Each method has its own state of each charge, which is the lowest that it found, except that one with a spread carrier has to be 0.7 eV lower to count, and one with a carrier trapped elsewhere 0.5 eV. Charges that weren't tried can be lower, as the film itself can trap further carriers. A bond is any contact within 0.45 Å of the covalent radii's sum that no third atom bridges at over 80°. Formation energies have the Fermi level at the method's own valence edge, and exchange atoms with bcc Mo and fcc Al. They leave out what the glass itself gained, where undoing the defect shows a gain. If the Mo held all the change, its formal valence would be the charge plus 3. An atom's spin or share is that in its Voronoi cell.", "charges_tried": ["+3", "+2", "+1", "0", "−1"], "site": "1 of 6", "place_angstrom": [8.38, 9.15, 2.15], "bonds_of_the_Al_that_was_there_in_r2scan": "O at 1.72, O at 1.76, O at 1.77, O at 1.77 Å", "the_host_cells_atoms_by_number_of_bonds_in_r2scan": {"Al": {"4": 7, "5": 19, "6": 2}, "Hf": {"5": 1, "6": 4, "7": 8, "8": 1}, "O": {"2": 2, "3": 48, "4": 20}}, "structure_before_relaxing_made_from_the_r2scan_host": {"lattice_angstrom": [[10.701, 0.429, -0.087], [0.432, 10.55, 0.058], [-0.091, 0.06, 11.03]], "positions_angstrom": {"Al1": [8.18, 1.33, 3.96], "Al2": [1.84, 8.14, 5.42], "Al3": [6.03, 7.65, 1.26], "Al4": [7.5, 6.1, 3.25], "Al5": [4.05, 1.26, 1.24], "Al6": [1.04, 1.0, 4.58], "Al7": [5.02, 3.07, 10.17], "Al8": [5.67, 1.06, 7.17], "Al9": [3.54, 5.79, 11.49], "Al10": [9.41, 4.62, 0.32], "Al11": [4.93, 4.91, 3.36], "Al12": [7.87, 7.43, 9.69], "Al13": [9.04, 1.75, 6.68], "Al14": [6.92, 3.25, 7.72], "Al15": [5.75, 8.58, 8.24], "Al16": [3.57, 0.97, 8.9], "Al17": [7.53, 7.32, 6.59], "Al18": [1.52, 2.68, 6.97], "Al19": [4.56, 9.72, 5.93], "Al20": [3.55, 9.8, 3.42], "Al21": [6.75, 5.09, 10.49], "Al22": [5.56, 7.41, 4.66], "Al23": [1.27, 4.99, 5.55], "Al24": [7.17, 3.0, 2.05], "Al25": [10.53, 2.21, 2.16], "Al26": [9.54, 9.46, 4.95], "Al27": [5.02, 1.67, 4.08], "Hf28": [1.59, 10.29, 7.63], "Hf29": [3.28, 8.94, -0.15], "Hf30": [6.68, 10.73, 10.71], "Hf31": [8.6, 4.65, 5.59], "Hf32": [10.26, 10.85, 10.45], "Hf33": [10.01, 4.77, 8.39], "Hf34": [0.98, 8.99, 2.26], "Hf35": [10.34, 6.63, 2.71], "Hf36": [1.98, 3.88, 2.41], "Hf37": [4.54, 4.37, 6.23], "Hf38": [2.85, 7.07, 8.22], "Hf39": [10.35, 7.93, 7.48], "Hf40": [1.39, 2.87, 10.62], "Hf41": [0.49, 6.99, 10.68], "O42": [7.77, 4.12, 0.75], "O43": [2.21, -0.12, 9.38], "O44": [5.91, 6.91, 2.87], "O45": [2.28, 8.47, 3.8], "O46": [3.92, 5.57, 7.66], "O47": [8.78, 2.19, 2.43], "O48": [4.36, 7.45, 0.81], "O49": [1.09, 3.23, 8.57], "O50": [11.25, 6.41, 8.71], "O51": [6.91, 9.18, 9.52], "O52": [6.84, 9.27, 1.28], "O53": [7.34, 1.5, 7.35], "O54": [7.25, 6.62, 4.98], "O55": [9.96, 6.26, 0.68], "O56": [0.4, 1.39, 6.24], "O57": [4.9, 4.82, 10.82], "O58": [1.22, 8.4, 8.51], "O59": [2.63, 2.28, 1.32], "O60": [0.47, 9.01, 6.15], "O61": [5.11, 2.75, 7.21], "O62": [5.61, 2.14, 0.77], "O63": [2.95, 10.68, 4.95], "O64": [8.56, 2.8, 5.08], "O65": [6.7, 4.52, 6.45], "O66": [4.15, 0.7, 2.89], "O67": [4.6, 5.9, 4.83], "O68": [1.1, 2.42, 3.57], "O69": [1.18, 7.02, 1.69], "O70": [2.02, 4.62, 0.33], "O71": [8.42, 10.05, 3.61], "O72": [3.07, 8.68, 6.64], "O73": [6.48, 3.74, 9.33], "O74": [4.26, 8.16, 9.1], "O75": [5.04, 10.22, 7.71], "O76": [9.79, 9.53, 1.17], "O77": [8.03, 0.95, 10.65], "O78": [5.19, 0.65, 5.5], "O79": [3.66, 5.06, 2.17], "O80": [6.91, 6.78, 0.01], "O81": [4.58, 10.53, 11.15], "O82": [8.78, 3.42, 7.53], "O83": [1.17, 5.21, 3.82], "O84": [10.11, 3.74, 10.13], "O85": [3.32, 2.5, 9.88], "O86": [9.06, 6.25, 7.04], "O87": [5.36, 1.34, 9.22], "O88": [10.69, 4.52, 6.23], "O89": [0.11, 0.19, 3.27], "O90": [10.96, 1.52, 0.46], "O91": [6.58, 1.87, 3.36], "O92": [1.4, 6.61, 6.29], "O93": [8.47, 5.59, 9.7], "O94": [8.94, 0.54, 5.42], "O95": [8.76, 8.59, 6.32], "O96": [2.52, 6.86, 10.29], "O97": [2.85, 9.69, 1.76], "O98": [2.57, 1.3, 7.43], "O99": [10.47, 8.35, 3.78], "O100": [6.9, 7.16, 8.23], "O101": [4.43, 3.36, 4.22], "O102": [6.62, 4.52, 2.99], "O103": [9.51, 8.24, 9.44], "O104": [2.5, 3.84, 6.05], "O105": [8.4, 7.4, 2.43], "O106": [5.84, 8.25, 6.37], "O107": [10.1, 0.73, 8.36], "O108": [1.08, 8.97, 11.05], "O109": [10.76, 3.94, 1.51], "O110": [9.09, 5.32, 3.73], "O111": [4.79, 8.92, 4.29], "Mo112": [8.38, 9.15, 2.15]}}, "gap_in_hse06_ev": 5.98, "gap_in_r2scan_ev": 4.72, "levels": [{"charges": "+3/+2", "above_valence_edge_in_hse06_ev": 1.99, "below_conduction_edge_in_hse06_ev": 3.99, "above_valence_edge_in_r2scan_ev": 1.34}, {"charges": "+2/+1", "above_valence_edge_in_hse06_ev": 2.87, "below_conduction_edge_in_hse06_ev": 3.11, "above_valence_edge_in_r2scan_ev": 2.1}, {"charges": "+1/0", "above_valence_edge_in_hse06_ev": 4.11, "below_conduction_edge_in_hse06_ev": 1.87, "above_valence_edge_in_r2scan_ev": 3.28}, {"charges": "0/−1", "above_valence_edge_in_hse06_ev": 4.8, "below_conduction_edge_in_hse06_ev": 1.18, "above_valence_edge_in_r2scan_ev": 3.87}], "vertical_levels": [{"from_charge": "+3", "to_charge": "+2", "above_valence_edge_in_hse06_ev": 3.35, "below_conduction_edge_in_hse06_ev": 2.63}, {"from_charge": "+2", "to_charge": "+3", "above_valence_edge_in_hse06_ev": 0.69, "below_conduction_edge_in_hse06_ev": 5.29}, {"from_charge": "+2", "to_charge": "+1", "above_valence_edge_in_hse06_ev": 4.47, "below_conduction_edge_in_hse06_ev": 1.51}, {"from_charge": "+1", "to_charge": "+2", "above_valence_edge_in_hse06_ev": 1.22, "below_conduction_edge_in_hse06_ev": 4.76}, {"from_charge": "+1", "to_charge": "0", "above_valence_edge_in_hse06_ev": 5.35, "below_conduction_edge_in_hse06_ev": 0.63}, {"from_charge": "0", "to_charge": "+1", "above_valence_edge_in_hse06_ev": 2.69, "below_conduction_edge_in_hse06_ev": 3.29}, {"from_charge": "0", "to_charge": "−1", "above_valence_edge_in_hse06_ev": 6.19, "below_conduction_edge_in_hse06_ev": -0.21, "notes_on_hse06": ["Here it lies within the conduction band."]}, {"from_charge": "−1", "to_charge": "0", "above_valence_edge_in_hse06_ev": 3.41, "below_conduction_edge_in_hse06_ev": 2.57}], "u_by_charge_in_hse06_ev": {"+2": 0.87, "+1": 1.24, "0": 0.69}, "states_in_hse06": [{"charge": "+3", "unpaired_electrons": 0, "lowest_of_the_charges_tried_at_fermi_levels": "below 1.99 eV", "formation_energy_in_r2scan_ev": -0.77, "correction_included_in_hse06_ev": 1.56, "bonds_of_the_added_Mo": "O at 1.72, O at 1.74, O at 1.82, O at 1.88, O at 2.09 Å", "unpaired_electrons_tried_in_either_method": [0], "starts": {"HSE06": 1, "r²SCAN": 7}, "largest_force_ev_per_angstrom": 0.038, "relaxed_positions_of_atoms_that_moved_over_0.15_angstrom": {"Al1": [8.21, 1.71, 4.01], "Al10": [9.3, 4.56, 0.17], "Al26": [9.47, 9.47, 5.13], "Al27": [4.98, 1.54, 3.99], "Hf31": [8.62, 4.77, 5.7], "Hf32": [10.43, 11.21, 10.26], "Hf34": [0.84, 9.05, 2.35], "Hf35": [10.48, 6.04, 2.43], "Hf36": [2.47, 3.71, 2.61], "Hf37": [4.56, 4.47, 6.45], "Hf38": [2.71, 7.05, 8.29], "Hf41": [0.37, 7.13, 10.64], "O44": [6.08, 7.0, 2.9], "O45": [2.08, 8.45, 3.82], "O46": [3.92, 5.61, 7.84], "O55": [9.99, 6.17, 0.41], "O64": [8.71, 2.91, 5.15], "O66": [4.22, 0.49, 2.82], "O67": [4.71, 5.77, 4.85], "O69": [0.87, 7.13, 1.68], "O70": [2.11, 4.56, 0.57], "O71": [7.76, 9.58, 3.94], "O76": [9.5, 9.9, 1.57], "O77": [8.14, 0.83, 10.52], "O79": [3.82, 5.22, 2.22], "O83": [1.34, 5.15, 3.75], "O90": [11.05, 1.74, 0.5], "O94": [8.83, 0.6, 5.22], "O95": [8.67, 8.66, 6.48], "O96": [2.41, 6.91, 10.39], "O99": [10.05, 8.6, 3.67], "O101": [4.21, 3.2, 3.77], "O105": [8.53, 7.14, 2.24], "O107": [10.09, 0.87, 8.19], "O108": [0.77, 9.15, 11.11], "O109": [10.49, 4.13, 1.65], "O111": [4.61, 8.77, 4.34], "Mo112": [8.37, 8.94, 2.47]}}, {"charge": "+2", "unpaired_electrons": 1, "carriers": "on or beside the defect", "lowest_of_the_charges_tried_at_fermi_levels": "above 1.99 eV and below 2.87 eV", "formation_energy_in_r2scan_ev": 0.56, "correction_included_in_hse06_ev": 0.8, "bonds_of_the_added_Mo": "O at 1.73, O at 1.85, O at 1.89, O at 1.97, O at 2.08 Å", "atoms_with_most_spin": [{"atom": "Mo112", "spin": 0.78}], "unpaired_electrons_tried_in_either_method": [1], "starts": {"HSE06": 1, "r²SCAN": 8}, "largest_force_ev_per_angstrom": 0.014, "relaxed_positions_of_atoms_that_moved_over_0.15_angstrom": {"Al1": [8.18, 1.67, 4.03], "Al10": [9.3, 4.59, 0.2], "Hf31": [8.62, 4.75, 5.7], "Hf32": [10.31, 11.07, 10.41], "Hf35": [10.46, 6.09, 2.44], "Hf36": [2.43, 3.72, 2.61], "Hf37": [4.56, 4.45, 6.4], "O45": [2.12, 8.45, 3.82], "O55": [9.99, 6.2, 0.42], "O64": [8.68, 2.9, 5.15], "O66": [4.2, 0.54, 2.85], "O69": [0.96, 7.09, 1.68], "O70": [2.1, 4.54, 0.55], "O71": [7.84, 9.68, 3.88], "O76": [9.66, 9.76, 1.24], "O79": [3.79, 5.22, 2.21], "O83": [1.32, 5.15, 3.76], "O90": [10.98, 1.7, 0.5], "O94": [8.86, 0.59, 5.25], "O99": [10.13, 8.61, 3.62], "O101": [4.2, 3.25, 3.8], "O105": [8.51, 7.12, 2.24], "O108": [0.95, 9.09, 11.07], "O109": [10.47, 4.14, 1.68], "O110": [9.15, 5.38, 3.86], "O111": [4.64, 8.8, 4.34], "Mo112": [8.47, 9.0, 2.42]}}, {"charge": "+1", "unpaired_electrons": 2, "carriers": "on or beside the defect", "lowest_of_the_charges_tried_at_fermi_levels": "above 2.87 eV and below 4.11 eV", "formation_energy_in_r2scan_ev": 2.66, "correction_included_in_hse06_ev": 0.36, "bonds_of_the_added_Mo": "O at 1.88, O at 1.88, O at 1.90, O at 2.01, O at 2.21 Å", "atoms_with_most_spin": [{"atom": "Mo112", "spin": 1.53}, {"atom": "O52", "spin": 0.1, "from_the_added_atom_angstrom": 2.0, "bonds": "Al at 1.82, Mo at 2.01, Hf at 2.12 Å"}, {"atom": "O76", "spin": 0.1, "from_the_added_atom_angstrom": 1.9, "bonds": "Mo at 1.88, Hf at 2.18, Hf at 2.27 Å"}], "unpaired_electrons_tried_in_either_method": [0, 2], "starts": {"HSE06": 1, "r²SCAN": 10}, "largest_force_ev_per_angstrom": 0.012, "relaxed_positions_of_atoms_that_moved_over_0.15_angstrom": {"Al1": [8.16, 1.52, 3.98], "Al6": [0.63, 0.96, 4.61], "Al16": [3.62, 0.92, 9.04], "Al18": [1.73, 2.66, 7.03], "Al19": [4.7, 9.63, 6.03], "Al20": [3.42, 9.85, 3.51], "Al25": [10.47, 2.16, 2.03], "Al26": [9.61, 9.57, 5.03], "Hf28": [1.72, 10.32, 7.53], "Hf32": [10.3, 10.81, 10.27], "O56": [0.47, 1.55, 6.38], "O63": [2.56, 10.6, 4.97], "O68": [0.9, 2.39, 3.58], "O71": [8.24, 10.18, 3.92], "O88": [10.63, 4.67, 6.2], "O89": [0.07, 0.17, 3.03], "O90": [10.94, 1.52, 0.3], "O94": [9.47, 0.77, 5.14], "O95": [8.76, 8.74, 6.36], "O98": [2.75, 1.29, 7.47], "O99": [10.16, 8.51, 3.58], "O105": [8.29, 7.29, 2.3], "O107": [10.09, 0.71, 8.2], "O111": [4.64, 8.92, 4.37], "Mo112": [8.46, 9.18, 2.34]}}, {"charge": "0", "unpaired_electrons": 3, "carriers": "on or beside the defect", "lowest_of_the_charges_tried_at_fermi_levels": "above 4.11 eV and below 4.80 eV", "formation_energy_in_r2scan_ev": 5.95, "bonds_of_the_added_Mo": "O at 1.96, O at 2.02, O at 2.03, O at 2.08, O at 2.18 Å", "atoms_with_most_spin": [{"atom": "Mo112", "spin": 2.33}, {"atom": "O52", "spin": 0.12, "from_the_added_atom_angstrom": 2.1, "bonds": "Al at 1.79, Hf at 2.07, Mo at 2.08 Å"}, {"atom": "O76", "spin": 0.12, "from_the_added_atom_angstrom": 2.0, "bonds": "Mo at 2.03, Hf at 2.17, Hf at 2.24, Hf at 2.74 Å"}, {"atom": "O105", "spin": 0.12, "from_the_added_atom_angstrom": 2.0, "bonds": "Al at 1.77, Mo at 2.02, Hf at 2.08 Å"}], "other_minima": [{"uncorrected_energy_over_this_in_hse06_ev": 0.07, "unpaired_electrons": 1}], "unpaired_electrons_tried_in_either_method": [1, 3], "starts": {"HSE06": 2, "r²SCAN": 13}, "largest_force_ev_per_angstrom": 0.047, "relaxed_positions_of_atoms_that_moved_over_0.15_angstrom": {"Al1": [8.14, 1.51, 3.98], "Al6": [0.6, 0.96, 4.62], "Al13": [9.19, 1.8, 6.73], "Al16": [3.63, 0.91, 9.06], "Al18": [1.75, 2.67, 7.04], "Al19": [4.7, 9.63, 6.04], "Al20": [3.4, 9.85, 3.52], "Al25": [10.46, 2.16, 2.03], "Al26": [9.58, 9.61, 5.03], "Hf28": [1.72, 10.33, 7.55], "Hf32": [10.28, 10.76, 10.3], "O45": [2.15, 8.4, 3.77], "O52": [6.66, 9.32, 1.33], "O56": [0.48, 1.57, 6.41], "O63": [2.53, 10.6, 4.98], "O64": [8.44, 2.84, 5.15], "O68": [0.88, 2.38, 3.58], "O71": [8.18, 10.26, 4.03], "O75": [5.17, 10.16, 7.78], "O76": [9.85, 9.31, 0.95], "O88": [10.62, 4.67, 6.2], "O89": [0.05, 0.16, 3.02], "O90": [10.92, 1.49, 0.31], "O94": [9.53, 0.8, 5.15], "O95": [8.75, 8.75, 6.37], "O98": [2.76, 1.29, 7.48], "O99": [10.13, 8.52, 3.59], "O105": [8.31, 7.2, 2.18], "O111": [4.63, 8.92, 4.38], "Mo112": [8.43, 9.21, 2.4]}}, {"charge": "−1", "unpaired_electrons": 0, "carriers": "on or beside the defect", "lowest_of_the_charges_tried_at_fermi_levels": "above 4.80 eV", "formation_energy_in_r2scan_ev": 9.81, "correction_included_in_hse06_ev": -0.08, "bonds_of_the_added_Mo": "O at 1.87, O at 1.95, O at 1.98, O at 2.15, O at 2.26 Å", "other_minima": [{"uncorrected_energy_over_this_in_hse06_ev": 0.13, "unpaired_electrons": 2}, {"uncorrected_energy_over_this_in_hse06_ev": 0.23, "unpaired_electrons": 4}], "unpaired_electrons_tried_in_either_method": [0, 2, 4], "starts": {"HSE06": 3, "r²SCAN": 14}, "largest_force_ev_per_angstrom": 0.024, "relaxed_positions_of_atoms_that_moved_over_0.15_angstrom": {"Al16": [3.6, 0.86, 9.07], "Al18": [1.68, 2.63, 7.02], "Al26": [9.57, 9.51, 5.09], "Hf32": [10.36, 10.98, 10.39], "Hf34": [0.83, 8.95, 2.27], "Hf35": [10.19, 6.67, 2.62], "O56": [0.56, 1.43, 6.23], "O71": [8.34, 10.03, 3.82], "O76": [9.84, 10.09, 1.08], "O77": [8.08, 1.0, 10.33], "O90": [11.05, 1.65, 0.42], "O94": [9.08, 0.64, 5.42], "O99": [10.31, 8.42, 3.8], "O105": [8.14, 7.14, 2.18], "O107": [10.1, 0.78, 8.21], "Mo112": [8.74, 9.02, 2.3]}}]}